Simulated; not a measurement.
{"formula": "Cd3AsI2Cl", "space_group": "Pm", "property": "relaxed structure and formation energy", "method": {"name": "r²SCAN+rVV10", "program": "dft"}, "notes": ["A learned potential took the relaxation's first steps, and DFT finished it. No distortion of lower symmetry was looked for, except any that an order of spins or orbitals brings, so the crystal may be unstable against one.", "The values with spin–orbit coupling rest on a further run, with no atom moved. All the others leave it out.", "The hull is built from a list of measured and predicted phases of these elements, in the same method. Most of those were relaxed by a learned potential and then loosely by DFT, which in a few left the potential's cell as it was.", "A label such as Cd1 counts that element's sites, in the structure's order.", "Our list of phases has no other structure of this formula, so none was compared.", "The gap in r²SCAN+rVV10 is typically 20 to 30% too narrow, by our tests."], "caution": "Some of these results are doubtful; see the notes after them.", "values": {"formation_energy_eV_per_atom": -0.632, "energy_above_hull_meV_per_atom": 38, "cohesive_energy_eV_per_atom": 2.24, "band_gap_eV": 1.26, "gap_is_direct": true, "least_direct_gap_eV": 1.26, "density_g_per_cm3": 5.08, "volume_Å3_per_atom": 32.75, "magnetic_order": "none", "formation_energy_with_spin_orbit_eV_per_atom": -0.625, "band_gap_with_spin_orbit_eV": 1.22, "least_direct_gap_with_spin_orbit_eV": 1.22, "dimensions_of_bonding": 3, "is_polar": true, "nearest_neighbours_Å": {"Cd–As": 2.54, "Cd–Cl": 2.6, "Cd–I": 2.79}, "neighbours": {"Cd1": "1 As at 2.55 Å, 2 Cl at 2.76 Å and 1 I at 2.79 Å [CdAsCl₂I, with angles of 99, 101, 111 and 145°]", "Cd2": "1 As at 2.54 Å and 3 I (1 at 2.82 and 2 at 2.92 Å) [CdAsI₃, with angles of 99, 102, 109 and 135°]", "Cd3": "2 As at 2.55 Å, 1 Cl at 2.60 Å and 1 I at 3.09 Å [CdAs₂ClI, with angles of 89, 96, 116 and 126°]", "As": "4 Cd (1 at 2.54 and 3 at 2.55 Å)", "I1": "2 Cd at 2.79 and 2.82 Å (89° apart)", "I2": "3 Cd (2 at 2.92 and 1 at 3.09 Å)", "Cl": "3 Cd (1 at 2.60 and 2 at 2.76 Å)"}, "shortest_distances_of_other_pairs_Å": {"Cd–Cd": 3.88}, "lowest_mixture_of_other_formulas": [{"formula": "Cd4As2I3", "space_group": "Pa-3", "share_of_atoms": 0.643, "formation_energy_eV_per_atom": -0.448, "structure_is_from": "the Materials Project"}, {"formula": "CdCl2", "space_group": "R-3m", "share_of_atoms": 0.214, "formation_energy_eV_per_atom": -1.429, "structure_is_from": "the Materials Project"}, {"formula": "CdI2", "space_group": "P6_3mc", "share_of_atoms": 0.107, "formation_energy_eV_per_atom": -0.71, "structure_is_from": "the Materials Project"}, {"formula": "Cd", "share_of_atoms": 0.036}], "energy_above_that_mixture_meV_per_atom": 38}, "structure": {"cell": {"a": 6.942, "b": 4.552, "c": 7.35, "beta": 80.82}, "sites": [["Cd", "1a", 0, 0, 0], ["Cd", "1a", 0.1968, 0, 0.4756], ["Cd", "1b", 0.4735, 0.5, 0.8327], ["As", "1a", 0.3242, 0, 0.7813], ["I", "1a", 0.8236, 0, 0.3688], ["I", "1b", 0.3641, 0.5, 0.2566], ["Cl", "1b", 0.8396, 0.5, 0.8719]], "relaxed_in": "r²SCAN+rVV10", "before_relaxation": {"source": "a calculated one, made by putting other elements into a structure from the Materials Project or the Crystallography Open Database and relaxing it with the learned potential PET-OMat", "space_group": "Pm", "cell": {"a": 7.523, "b": 4.556, "c": 7.65, "beta": 90.46}, "sites": [["Cd", "1a", 0, 0, 0], ["Cd", "1a", 0.2643, 0, 0.5217], ["Cd", "1b", 0.4486, 0.5, 0.9537], ["As", "1a", 0.3112, 0, 0.8589], ["I", "1a", 0.9211, 0, 0.3627], ["I", "1b", 0.4529, 0.5, 0.3552], ["Cl", "1b", 0.8072, 0.5, 0.9164]]}}, "notes_on_the_results": {"notes": ["The crystal's relaxation moved far from the starting structure.", "Through its 1 As, 1 I and 2 Cl, Cd1 shares corners with 8 Cd (Cd–As/I/Cl–Cd 89 to 119°). Through its 1 As and 3 I, Cd2 shares corners with 8 Cd (Cd–As/I–Cd 89 to 125°). Through its 2 As, 1 I and 1 Cl, Cd3 shares corners with 10 Cd (Cd–As/Cl/I–Cd 104 to 126°).", "The formation energy is relative to hcp Cd, grey As, solid I₂ and Cl₂ molecules.", "No moments survive from a start with parallel spins.", "The band gap is direct, at Γ."], "on_the_method": {"known_error": "On compounds with a large volume per atom in our tests, it missed measured formation enthalpies by 0.06 eV per atom and volumes by 1.7% on average. Its competing phases and elements may have used any of our builds. Put on one zero, their energies agreed within 0.13 meV per atom in nine of ten, but about one magnetic run in fifty ended in another state."}}, "run_times": {"relaxation_and_ground_state": ["The learned potential PET-MAD, first guess at the structure, which DFT may not use (7 atoms): 14 s on 4 vCPUs (Intel Xeon).", "r²SCAN+rVV10 single point, 3 runs (7 atoms): from 11 s (32 k-points) to 27 s (168 k-points) on 4 vCPUs (Intel Xeon), summing to 57 s.", "r²SCAN+rVV10 relaxation, 2 runs (7 atoms, 48 k-points): 17 s (2 steps) and 54 s (11 steps) on 4 vCPUs (Intel Xeon).", "r²SCAN+rVV10 single point with band energies (7 atoms, 48 k-points, bands at 96 k-points): 23 s on 16 vCPUs (Intel Xeon).", "r²SCAN+rVV10 single point with band energies (7 atoms, 48 k-points, bands at 5 k-points): 12 s on 4 vCPUs (Intel Xeon).", "r²SCAN+rVV10+SOC single point with band energies (7 atoms, 32 k-points, bands at 11 k-points): 17 s on 16 vCPUs (Intel Xeon).", "Together these used 21 vCPU-minutes."]}}